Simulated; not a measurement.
{"formula": "Mg2HgS3", "space_group": "Fdd2", "property": "point defect", "of": {"defect": "La on Hg's site"}, "method": {"name": "HSE06 supercell at one k-point, with the atoms held where r²SCAN left them after a search in PBEsol, and corrected for its size", "program": "VASP 6.6.1, with our DFT code for the band gap and the permittivities, and pydefect 0.10.1 for the correction"}, "notes": ["Charges from +1 to −1 were calculated, in a supercell of 72 atoms whose images lie 11.5 Å apart. There, at one mean-value k-point, away from Γ, VASP relaxed twelve defect structures with PBEsol, and then, with r²SCAN, the best at each charge that the defect held. A relaxation stops, often at its first step in the second functional, once it is predicted to gain under 4 meV more in the first or 8 meV in the second, and that gain is counted. One that runs out of steps may have up to 50 meV left. The size correction (after Kumagai and Oba) uses a static permittivity of 9.1 to 9.9 by axis.", "Where La has a partly filled d or f shell, its levels are less sure, since its structures and spins come from semilocal functionals, and a hybrid too can misplace such a shell.", "Only the nearest neighbours are listed, so longer bonds may be left out.", "The remaining notes are on the crystal's structure and ground state.", "The gap in r²SCAN is typically 20 to 30% too narrow, by our tests."], "caution": "Some of these results are doubtful; see the notes after them.", "structure": {"cell": {"a": 8.116, "b": 24.353, "c": 11.504}, "sites": [["Mg", "8a", 0, 0, 0], ["Mg", "8a", 0, 0, 0.4986], ["Mg", "16b", 0.0015, 0.1657, 0.4978], ["Hg", "16b", 0.0004, 0.3312, 0.4989], ["S", "16b", 0, 0.2455, 0.3684], ["S", "16b", 0.0102, 0.0811, 0.875], ["S", "16b", 0.0092, 0.4173, 0.8775]], "relaxed_in": "r²SCAN", "starting_structure": "a calculated one from the Alexandria database"}, "values": {"host_band_gap_eV": 2.75, "stable_charges": [1, 0], "transition_levels": [{"charges": "+1/0", "above_valence_band_eV": 2.7, "below_conduction_band_eV": 0.04, "kind": "shallow donor"}]}, "ground_state": {"method": "r²SCAN", "program": "our DFT code", "energy_above_hull_meV_per_atom": 34, "magnetic_order": "none"}, "notes_on_the_results": {"notes": ["VASP then ran HSE06 on four of the defect's structures and on the perfect cell, with the atoms held. Those are the states that were stable in r²SCAN or might become so, with any other spin that lay lowest in PBEsol but that neither of the two could hold, and the hybrid hasn't tested any other charge. The valence-band top is the perfect cell's highest level, moved by r²SCAN's step from its k-point to the true top, and the gap of 2.7 eV is HSE06's by our DFT code. These values leave out spin–orbit coupling, which hardly changes the ground state's gap.", "As the Fermi level rises through the gap, the defect's charge goes from +1 to 0. (+1/0) is shallow: no deeper state of its electron was found, and a hydrogen-like model with a calculated band mass of 0.27 free-electron masses binds it by roughly 0.042 eV. No negative state was found to be stable in the gap (though −1 misses by only 0.05 eV).", "Counting from the valence-band top, the study from r²SCAN's energies, in the same gap, has (+1/0) at 2.57 eV; (0/−1) at 2.69 eV. That study's energy at a charge of 0 isn't plain r²SCAN's, whose self-interaction tends to spread a carrier. The trapped electron's energy is taken from its orbital, as calculated in the same structure without that carrier. Not all of that study's levels are settled.", "At a charge of +1, it has 4 S at 2.73 to 2.77 Å, where Hg had 4 S at 2.57 Å.", "A shallow level's depth isn't the hybrid's own, since the model takes its mass and permittivity from the study in r²SCAN. HSE06 often makes so wide a gap too narrow, by a few tenths of an eV or, in the widest, by over 2 eV, so levels may lie further from one edge or both than is given, and one just inside the true gap may be missed."], "on_the_method": {"known_error": "Twenty donors' levels were 0.13 eV from measured ones on average, but the eight deeper than 0.1 eV were 0.3 off and the worst 1.2."}}, "run_times": {"this_property": ["Our DFT code, r²SCAN single point (24 atoms, 25 k-points): 18 s on 4 vCPUs (AMD EPYC).", "Our DFT code, HSE06 single point (24 atoms, 25 k-points): 1.7 min on 32 vCPUs (AMD EPYC).", "Our DFT code, r²SCAN single point with band energies (24 atoms, 32 k-points, bands at 4 k-points): 32 s on 4 vCPUs (AMD EPYC).", "Our DFT code, r²SCAN DFPT Γ-point phonons, permittivity and Born charges with their ground state (24 atoms, 32 k-points, further k-points of its own for the field's response): 3.4 min on 16 vCPUs (AMD EPYC).", "pydefect, finite-size charge corrections, 17 runs: 2 to 5 s each on 4 vCPUs (AMD EPYC), summing to 47 s.", "Its runs, timed or not, include those on the perfect crystal, and the semilocal search for the defect's structures."]}}